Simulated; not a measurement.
{"formula": "Li6WO6", "space_group": "R-3", "property": "spin–orbit splittings at the band edges", "method": {"name": "r²SCAN with spin–orbit coupling", "program": "dft", "known_error": "In our tests on 11 semiconductors with no atom heavier than tellurium, r²SCAN's split-off energies were typically 5% under the measured ones (in Carrier and Wei, arXiv:cond-mat/0403409), while its gaps are usually too narrow, and its spin splittings have had only one test against measurement (Sakano et al., arXiv:1205.3005)."}, "notes": ["The bands, and so the gap, were made self-consistent with spin–orbit coupling, with no atom moved.", "The crystal has an inversion, which with time reversal keeps every level twofold, so no band's spins are split.", "Coordinates of k are in the reciprocal axes of the conventional cell.", "The remaining notes are on the crystal's structure and ground state.", "In a wide-gap oxide of Ti, V, Nb, Ta, Mo or W, the gap in r²SCAN is typically 0 to 15% below the measured edge of absorption, by our tests."], "structure": {"cell": {"a": 7.805, "c": 6.94}, "sites": [["Li", "18f", 0.0301, 0.2659, 0.6742], ["W", "3a", 0, 0, 0], ["O", "18f", 0.0601, 0.2256, 0.1594]], "relaxed_in": "r²SCAN", "starting_structure": "a calculated one from the Open Quantum Materials Database"}, "values": {"r²SCAN_gap_without_the_coupling_eV": 3.88, "r²SCAN_gap_with_the_coupling_eV": 3.81, "valence_top_at": "near k = (0.73, −0.09, 0.15)", "conduction_bottom_at": "zone-boundary point k = (0.5, 0.5, 0)", "valence_spin_splitting_meV": 0, "valence_spin_splitting_coefficient_α_eV_Å": 0, "conduction_spin_splitting_meV": 0, "conduction_spin_splitting_coefficient_α_eV_Å": 0}, "ground_state": {"method": "r²SCAN", "program": "dft", "energy_above_hull_meV_per_atom": 0, "magnetic_order": "none"}, "notes_on_the_results": {"notes": ["Without the coupling, neither edge is a threefold level that lies clear of the other bands, so no split-off energy is given."]}, "run_times": {"this_property": ["r²SCAN+SOC single point with band energies (13 atoms, 100 k-points, with a search for the band edges over many further k-points): 12 s on 16 vCPUs (Intel Xeon)."]}}